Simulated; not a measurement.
{"subject": "Diffusion of one Cu adatom on one layer of pseudomorphic W on Ta(110)", "series": ["Adatoms on one layer of pseudomorphic W on Ta(110), in which the adatom changes", "Cu adatoms on Ta(110), with a pseudomorphic cap beneath them, in which the cap changes"], "substrate": "The cell has Ta₄₈W₁₆ and one adatom, in 11.41 × 11.41 Å at 109°, and is 22.5 Å high. It was cut from the bcc crystal (a = 3.294 Å in r²SCAN+rVV10), with close-packed rows along x, and its lowest 32 atoms are held. The added element's arrangement is a chosen model, begun on the sites that continue the metal's own stacking, and wasn't compared with others, such as mixed, clustered or misfitted ones. The clean slab was relaxed in each semilocal method, also from one random shake, which found nothing lower by over 0.02 eV. No other reconstruction was tried, whatever the real face does.", "method": {"r²SCAN+rVV10": "Plane-wave PAW in the DFT code, with a cutoff of 450 eV (the middle of a smooth one), 3 × 3 k-points centred on Γ, Gaussian smearing of 0.15 eV extrapolated to zero, and a dipole correction. Sites and saddles were run without spin, unless a test of each found a lower magnetic state. Each site and saddle is converged to 0.03 eV/Å on DFT's own forces, and each saddle's DFT curvature along its path is negative or nearly zero, unless a doubt says otherwise. Forces had an SCF tolerance of 1e-6 eV an atom, which is looser than the default. Each energy had the default, and the program's search for lower electronic states.", "PBEsol": "Converged in the same way at its own lattice constant (-0.4%), with a cutoff of 420 eV. Its points began at r²SCAN+rVV10's, and it had no search of its own for other sites or paths.", "RPBE": "Converged in the same way at its own lattice constant (+1.4%), with a cutoff of 420 eV. Its points began at r²SCAN+rVV10's, and it had no search of its own for other sites or paths.", "search": "The learned potential PET-MAD-S v1.6.0 and then PET-OMat-S v1.0.0, corrected to this case's 10 r²SCAN+rVV10 points, proposed the structures. From 6 unlike places it found 1 site and traced 2 paths between sites, and 6 exchanges with one surface atom, of which DFT followed the lowest if it came within about 0.6 eV of the hops. Every energy here is DFT's, but which sites a saddle joins, and the stability of each point in other directions, rest on that corrected potential. An exchange that DFT didn't follow can still end far below the adatom's lowest site.", "left_out": "The energies have no zero-point or thermal part, and no spin–orbit coupling. The cell is neutral, and the surface has no defects but those named."}, "known_errors": ["No measurement on a strained, capped, alloyed or partly covered metal was compared. Against 87 measured barriers on flat faces, mostly of metals, r²SCAN+rVV10's median error is 26% (0.08 eV), more often too high than too low, which misses our mark of 20%. Between cases that share an adatom or a substrate and differ by over 0.1 eV, it has the right order in 169 of 186 pairs, with a mean error of 47% of the mean difference. The measurements have errors too, and those of different laboratories sometimes differ severalfold. On the 67 that all three have, the median errors are 25% in r²SCAN+rVV10, 26% in PBEsol and 19% in RPBE.", "Against 26 measured adsorption energies of metal atoms, nearly all on metals, r²SCAN+rVV10's median error is 26% (0.53 eV; always guessing the measured median gives 15%), and it binds too strongly in 21. That misses our mark of 10%.", "A harder search from other starts, begun on another potential, was made for 24 random cases of this sort. It changed none of 31 barriers by over 0.03 eV, and 2 more had a value in only one of the searches. Rearranged structures are only met by chance, and it met one over 0.1 eV below the usual search's lowest in 1 of those cases. In one its lowest site was 1.6 eV (20%) higher.", "In 15 random cases on flat metals, two more layers with a finer k-mesh and more vacuum changed barriers by a mean of 0.01 eV (2% of their mean size) and at most 0.03 eV, and adsorption energies by a mean of 0.04 eV (1% or less of their mean size) and at most 0.14 eV. In 1 case the larger cell gave no barrier. In one more the two cells' lowest sites were unlike structures, 2.8 eV apart.", "In 11 random cases on flat metals, a wider cell changed barriers by a mean of 0.01 eV (3% of their mean size) and at most 0.07 eV, and adsorption energies by a mean of 0.04 eV (1% of their mean size) and at most 0.11 eV. In one more the two cells' lowest sites were unlike structures, 1.1 eV apart."], "meanings": "An adsorption energy is from the clean slab and the free atom, and is negative where the atom binds. A barrier for hopping is the highest saddle on the lowest route that was found from the adatom's lowest site to a copy of it, less that site's energy. A structure counts as rearranged, and not as a site, if an atom of the slab has left its place, or if the adatom lies over 2 Å below where it would touch the slab from above (by covalent radii).", "energies_eV": {"barrier for hopping, in the easiest direction": {"r²SCAN+rVV10": 0.35, "PBEsol": 0.364, "RPBE": 0.29}, "adsorption energy": {"r²SCAN+rVV10": -3.862, "PBEsol": -3.82, "RPBE": -3.017}}, "agreement_between_methods": ["The barrier for hopping spans 0.074 eV among these 3 methods, or 22% of their mean size.", "The adsorption energy spans 0.845 eV among these 3 methods, or 24% of their mean size.", "They agree on the sign of each energy that more than one of them gives."], "rates_per_second": {"about": "At 25, 100, 250 and 400 °C, for crossing one copy of that saddle from the site that its barrier counts from, by transition-state theory with no tunnelling or recrossing. Every method takes r²SCAN+rVV10's prefactors, which treat the adatom alone, on a held slab, as a quantum harmonic oscillator. The prefactors haven't been checked against measurements, and an error of 0.1 eV in a barrier changes a rate 49-fold at 25 °C and 5.6-fold at 400 °C.", "hopping, in the easiest direction": {"prefactor": "1.8e12, 1.8e12, 1.8e12, 1.8e12 (from vibrations of 1.8, 4.1 and 5.3 THz at the site, and 3.9 and 5.6 THz across the saddle)", "r²SCAN+rVV10": "2.1e6, 3.3e7, 7.5e8, 4.2e9", "PBEsol": "1.2e6, 2.1e7, 5.5e8, 3.3e9", "RPBE": "2.2e7, 2.1e8, 2.8e9, 1.2e10", "fastest_over_slowest": "18, 10, 5.2, 3.6"}}, "routes_in_r²SCAN+rVV10": {"barrier for hopping, in the easiest direction": "Routes of this height span the whole plane. On the corrected potential one of them has 2 moves, of 2.3 and 0.8 Å, and advances by (-2.9, 0.0) Å."}, "sites_and_saddles_in_r²SCAN+rVV10": {"lowest site": {"place": "0.3 Å from a long bridge (the lattice's own site)", "nearest_neighbours_A": "2 W at 2.50, 1 W at 2.69", "height_over_the_clean_slab's_outermost_atom_A": 1.77, "most_displaced_atom_of_the_slab": "W, by 0.11 Å", "adatom's_Bader_charge_e": -0.28, "adatom's_Hirshfeld_moment_muB": 0.0, "change_in_the_work_function_eV": -0.19, "atoms_around_the_adatom_A": "Cu 0.00 0.00 0.00; W -1.32 -1.20 -1.75; W 0.70 1.64 -1.75; W 1.69 -1.19 -1.72; W -2.18 1.54 -1.74; Ta -0.28 0.20 -3.85"}, "saddle of the hop": {"energy_over_the_lowest_site_eV": 0.35, "place": "a short bridge", "nearest_neighbours_A": "2 W at 2.47", "height_over_the_clean_slab's_outermost_atom_A": 1.91, "most_displaced_atom_of_the_slab": "W, by 0.15 Å", "adatom's_Bader_charge_e": -0.24, "adatom's_Hirshfeld_moment_muB": 0.0, "change_in_the_work_function_eV": -0.24, "adatom's_rough_share_of_the_motion_along_the_path": 0.96, "atoms_around_the_adatom_A": "Cu 0.00 0.00 0.00; W -1.57 0.03 -1.90; W 1.57 -0.03 -1.90; W -0.45 -2.68 -1.86; W 0.45 2.68 -1.86; W 2.40 -2.69 -1.90; W -2.40 2.69 -1.90"}}, "clean_surface": {"work_function_eV": {"r²SCAN+rVV10": 4.83, "PBEsol": 4.79, "RPBE": 4.54}, "top_layer's_d_band_centre_from_the_Fermi_level_eV": {"r²SCAN+rVV10": {"W": 0.43}}}, "free_atom": {"moment_muB": {"r²SCAN+rVV10": 1.0, "PBEsol": 1.0, "RPBE": 1.0}}, "run_times": ["r²SCAN+rVV10 relaxation of a bulk metal in the DFT code (1 atoms): 12 s on 8 vCPUs (AMD EPYC).", "r²SCAN+rVV10 relaxation of a clean slab (64 atoms): 680 s on 16 vCPUs (AMD EPYC).", "search for sites and paths on the learned potential PET-MAD-S v1.6.0 (65 atoms): 195 s on 8 vCPUs (Intel Xeon).", "r²SCAN+rVV10 single points that steer the search in the DFT code (65 atoms): 167 s on 16 vCPUs (AMD EPYC).", "search for sites and paths on the learned potential PET-OMat-S v1.0.0, corrected to the DFT points so far, 2 runs (65 atoms): 91 to 303 s each on 8 vCPUs (AMD EPYC, Intel Xeon).", "r²SCAN+rVV10 points that settle a minimum, and its search for lower states, in the DFT code (65 atoms): 4,207 s on 16 vCPUs (Intel Xeon).", "r²SCAN+rVV10 points that settle a saddle, and its search for lower states, in the DFT code (65 atoms): 2,778 s on 16 vCPUs (Intel Xeon).", "r²SCAN+rVV10 single point of a clean slab, with the search for lower states, in the DFT code (64 atoms): 1,099 s on 16 vCPUs (Intel Xeon).", "r²SCAN+rVV10 states of a free atom in the DFT code (1 atoms): 31 s on 8 vCPUs (AMD EPYC).", "r²SCAN+rVV10 single points for the adatom's vibrations in the DFT code, 2 runs (65 atoms): 879 to 1,098 s each on 16 vCPUs (Intel Xeon).", "PBEsol relaxation of a bulk metal in the DFT code (1 atoms): 8 s on 8 vCPUs (AMD EPYC).", "PBEsol relaxation of a clean slab, 2 runs (64 atoms): 30 to 400 s each on 16 vCPUs (AMD EPYC).", "PBEsol single point of a clean slab, with the search for lower states, in the DFT code (64 atoms): 2,196 s on 16 vCPUs (Intel Xeon).", "PBEsol states of a free atom in the DFT code (1 atoms): 11 s on 8 vCPUs (AMD EPYC).", "PBEsol points that settle a minimum, and its search for lower states, in the DFT code (65 atoms): 436 s on 16 vCPUs (AMD EPYC).", "PBEsol points that settle a saddle, and its search for lower states, in the DFT code (65 atoms): 457 s on 16 vCPUs (AMD EPYC).", "RPBE relaxation of a bulk metal in the DFT code (1 atoms): 9 s on 8 vCPUs (AMD EPYC).", "RPBE relaxation of a clean slab, 2 runs (64 atoms): 34 to 416 s each on 16 vCPUs (AMD EPYC).", "RPBE single point of a clean slab, with the search for lower states, in the DFT code (64 atoms): 494 s on 16 vCPUs (AMD EPYC).", "RPBE states of a free atom in the DFT code (1 atoms): 11 s on 8 vCPUs (AMD EPYC).", "RPBE points that settle a minimum, and its search for lower states, in the DFT code (65 atoms): 1,415 s on 16 vCPUs (Intel Xeon).", "RPBE points that settle a saddle, and its search for lower states, in the DFT code (65 atoms): 890 s on 16 vCPUs (AMD EPYC)."]}